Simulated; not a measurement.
{"formula": "Ca2Pt2Ga3Ge", "space_group": "Cm", "property": "plasma frequency and Fermi velocity", "method": {"name": "r²SCAN", "program": "The DFT code and BoltzTraP2 26.3.1", "known_error": "In our tests on 28 metals, its plasma frequencies missed the measured ones by 13% in the median and were mostly too high, most of all in the magnets Fe and FeSn, at 1.7 and 2.6 times the measured."}, "notes": ["BoltzTraP2 interpolated the bands from 2807 irreducible k-points. The sums over the Fermi surface are at 300 K, without spin–orbit coupling. The plasma frequency is Drude's, unscreened. All electrons are taken to have one mean free path λ, which isn't calculated. Correlations that make electrons heavier are left out."], "values": {"plasma_frequency_eV": 4.68, "rms_fermi_velocity_1e5_m_per_s": 6.79, "resistivity_times_mean_free_path_1e-16_ohm_m2": 16.0, "lowest_plasma_frequency_eV": 3.91, "highest_plasma_frequency_eV": 5.7, "resistivity_times_mean_free_path_along_best_axis_1e-16_ohm_m2": 11.1, "resistivity_times_mean_free_path_along_worst_axis_1e-16_ohm_m2": 23.7}, "structure": {"cell": {"a": 10.324, "b": 4.287, "c": 6.817, "beta": 90.79}, "sites": [["Ca", "2a", 0, 0, 0], ["Ca", "2a", 0.1514, 0, 0.5007], ["Pt", "2a", 0.2833, 0, 0.997], ["Pt", "2a", 0.8674, 0, 0.508], ["Ga", "2a", 0.4339, 0, 0.3064], ["Ga", "2a", 0.7184, 0, 0.1988], ["Ga", "2a", 0.7122, 0, 0.8075], ["Ge", "2a", 0.4392, 0, 0.6973]], "relaxed_in": "r²SCAN", "starting_structure": "a calculated one from the Open Quantum Materials Database"}, "ground_state": {"method": "r²SCAN", "program": "dft", "energy_above_hull_meV_per_atom": 21, "magnetic_order": "none"}, "notes_on_the_results": {"notes": ["The plasma frequency is 5.70 eV along b, 4.24 at 14° from the normal to the bc plane and 3.91 at 14° from c, with a root mean square of 4.68. On their own k-mesh, these sums have 0.34 states per eV and atom at the Fermi level.", "The resistivity times λ is 11.1 × 10⁻¹⁶ Ω m² along b, 18.3 at 6° from the normal to the bc plane and 23.7 at 6° from c, with a harmonic mean of 16.0."]}, "run_times": {"this_property": ["r²SCAN single point with band energies, 8 runs (8 atoms, 288 k-points): from 21 s (bands at 148 k-points) to 51 s (bands at 1,403 k-points) on 16 vCPUs (AMD EPYC), summing to 4.0 min.", "BoltzTraP2, band interpolation and Boltzmann transport, 4 runs (8 atoms, 5 bands): from 5 s (148 irreducible k-points) to 39 s (2,807 irreducible k-points) on 4 vCPUs (Intel Xeon), summing to 65 s.", "Together these used 68 vCPU-minutes."]}}